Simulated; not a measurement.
{"formula": "LiIn2S3Br", "space_group": "R-3m", "property": "refractive index and optical absorption", "method": {"name": "r²SCAN by independent particles, moved to HSE06's gap, without excitons, local fields, phonons or spin–orbit coupling", "program": "dft", "known_error": "In our tests on 54 crystals with direct gaps over 1.2 eV, it missed the refractive index measured below the gap by 3% on average, while Abbe numbers were about a quarter too high, and absorption near the edge was often only half the measured."}, "notes": ["The onsets share the error of HSE06's gap. In our tests on 150 semiconductors to which it gave 1 to 4 eV, HSE06 missed the measured gap by 0.3 eV on average, and was up to about 1 eV too narrow in ionic ones.", "The remaining notes are on the crystal's structure and ground state.", "The gap in r²SCAN is typically 20 to 30% too narrow, by our tests."], "structure": {"cell": {"a": 7.755, "c": 18.622}, "sites": [["Li", "6c", 0, 0, 0.4032], ["In", "3a", 0, 0, 0], ["In", "9d", 0.5, 0, 0.5], ["S", "18h", 0.1527, 0.8473, 0.0904], ["Br", "6c", 0, 0, 0.2638]], "relaxed_in": "r²SCAN", "starting_structure": "a calculated one, made by putting other elements into a structure from the Materials Project or the Crystallography Open Database and relaxing it with the learned potential PET-OMat"}, "values": {"refractive_index_at_long_wavelengths": 2.29, "electronic_permittivity": 5.24, "refractive_index_at_589_nm": 2.4, "refractive_index_at_589_nm_by_polarisation": {"across c": 2.38, "along c": 2.42}, "birefringence_at_long_wavelengths": 0.033, "birefringence_at_589_nm": 0.038, "abbe_number": null, "onset_of_direct_absorption_at_1_per_μm_eV": 3.48, "onset_above_band_gap_eV": 0.76, "onset_of_direct_absorption_at_10_per_μm_eV": 4.01, "direct_absorption_at_589_nm_per_μm": 0, "efficiency_of_an_ideal_solar_cell_0.5_μm_thick_by_direct_absorption_percent": 1.5}, "ground_state": {"method": "r²SCAN", "program": "dft", "energy_above_hull_meV_per_atom": 32, "magnetic_order": "none"}, "notes_on_the_results": {"notes": ["Every transition is moved up by 0.51 eV, which makes the least direct gap 2.72 eV, as in HSE06. That is also its band gap.", "The transition across r²SCAN's least direct gap, at Γ, is forbidden or nearly so: its Kane energy 2|p|²/m is under 0.01 eV. The first transition at that point whose mean Kane energy is 1 eV or more lies 0.82 eV higher.", "Direct absorption that is under 1 per μm, but can still matter in a thick piece, begins at the least direct gap of 2.72 eV.", "The polarisations' onsets lie close together: their spread, from where one reaches 1 per μm to where all do, is 0.01 eV.", "Up to 10 eV, the mean ε₂, smoothed by 0.1 eV, has peaks of 9.3 at 5.8 eV and 8.1 at 7.5 eV.", "The mean index rises by 0.0863 from 656 to 486 nm, for an Abbe number of 16.2, which doesn't count, since the crystal absorbs at or near those wavelengths.", "Sunlight (AM1.5G) offers 3.8 mA/cm² above the band gap of 2.72 eV, of which a film 500 nm thick on a mirror, with no reflection at its front, absorbs 0.7. With only the radiative loss of a perfect absorber with that gap, a film's efficiency would be 1.5%."]}, "run_times": {"this_property": ["HSE06 single point with band energies (14 atoms, 3×3×3 k-mesh, bands at 5 k-points): 12 s on 16 vCPUs (AMD EPYC).", "r²SCAN single point with independent-particle optics (14 atoms, 4×4×4 k-mesh, 115 bands, k·p interpolation between the k-points): 74 s on 4 vCPUs (Intel Xeon).", "r²SCAN single point with independent-particle optics (14 atoms, 4×4×4 k-mesh, 1 k-point for the optics, 24 empty bands): 15 s on 4 vCPUs (Intel Xeon).", "Together these used 9.1 vCPU-minutes."]}}